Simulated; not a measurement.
{"formula": "Ti4Nb3Pt2", "space_group": "P-3m1", "property": "electric field gradients and quadrupole couplings", "method": {"name": "r²SCAN", "program": "dft", "known_error": "These runs use's own PAW data, which differ from the ground state's."}, "notes": ["The gradients are for atoms at rest. Vzz is the tensor's principal value of largest size. A coupling is the size of eQVzz/h, for the isotope's tabulated quadrupole moment Q (Stone, IAEA, INDC(NDS)-0833, 2021). A site's number counts its element's sites in the structure's order.", "Spin–orbit coupling is left out, which can move the gradients at and beside Pt. In our tests it moved some heavy elements' by next to nothing, and Bi's in Bi₂Se₃ by over half.", "We haven't compared a gradient at Pt with measurement, so the known error doesn't cover it."], "values": {"sites": {"Ti1": {"Vzz_1e21_V_per_m2": -0.38, "asymmetry": 0.0, "isotope": "49Ti", "quadrupole_coupling_size_MHz": 2.29, "highest_NQR_line_MHz": 0.49}, "Ti2": {"Vzz_1e21_V_per_m2": 0.9, "asymmetry": 0.0, "isotope": "49Ti", "quadrupole_coupling_size_MHz": 5.35, "highest_NQR_line_MHz": 1.15}, "Nb1": {"Vzz_1e21_V_per_m2": -0.66, "asymmetry": 0.0, "isotope": "93Nb", "quadrupole_coupling_size_MHz": 5.07, "highest_NQR_line_MHz": 0.846}, "Nb2": {"Vzz_1e21_V_per_m2": -3.38, "asymmetry": 0.0, "isotope": "93Nb", "quadrupole_coupling_size_MHz": 26.2, "highest_NQR_line_MHz": 4.36}, "Pt": {"Vzz_1e21_V_per_m2": -1.84, "asymmetry": 0.0, "Vzz_axis": "along c (along its bonds to Nb and Ti)"}}}, "structure": {"cell": {"a": 4.448, "c": 8.499}, "sites": [["Ti", "2c", 0, 0, 0.3258], ["Ti", "2d", "1/3", "2/3", 0.1037], ["Nb", "1a", 0, 0, 0], ["Nb", "2d", "1/3", "2/3", 0.4469], ["Pt", "2d", "1/3", "2/3", 0.7779]], "relaxed_in": "r²SCAN", "starting_structure": "a calculated one from the Alexandria database"}, "ground_state": {"method": "r²SCAN", "program": "dft", "energy_above_hull_meV_per_atom": 49, "magnetic_order": "none"}, "notes_on_the_results": {"notes": ["By Löwdin's projections in the DFT code, Pt's d orbitals hold 8.78 electrons, and dxy + dx²−y² − (dxz + dyz)/2 − dz² is +0.02, with z along the axis of Vzz. These counts move charge from anions to cations, so they compare only between sites with like neighbours, and to about 0.03 electron. A positive imbalance makes Vzz more positive, but uneven p orbitals, which aren't counted, often outweigh it.", "The gradient at Pt is what is left of large parts that cancel.", "At Ti1, Ti2, Nb1 and Nb2, a coarser mesh of k-points may change the gradient by up to a quarter, or by 0.04 × 10²¹ V/m² where it is small."]}, "run_times": {"this_property": ["r²SCAN single point with electric field gradients (9 atoms, 3,087 k-points): 63 s on 4 vCPUs (Intel Xeon).", "r²SCAN single point with electric field gradients on a coarser k-mesh as a check (9 atoms, 1,568 k-points): 40 s on 4 vCPUs (Intel Xeon).", "r²SCAN single point (9 atoms, 726 k-points): 42 s on 4 vCPUs (Intel Xeon).", "Together these used 9.7 vCPU-minutes."]}}